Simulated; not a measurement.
{"formula": "Ca3Ga2Si3", "space_group": "Cmcm", "property": "electric field gradients and quadrupole couplings", "method": {"name": "r²SCAN", "program": "dft", "known_error": "In our tests on 74 crystals, 83 quadrupole couplings of various elements lay typically 10% from the measured ones, and within 25% four times in five, though small ones can be far off."}, "notes": ["The gradients are for atoms at rest. Vzz is the tensor's principal value of largest size. A coupling is the size of eQVzz/h, for the isotope's tabulated quadrupole moment Q (Stone, IAEA, INDC(NDS)-0833, 2021). A site's number counts its element's sites in the structure's order."], "caution": "Some of these results are doubtful; see the notes after them.", "values": {"sites": {"Ca1": {"Vzz_1e21_V_per_m2": -0.74, "asymmetry": 0.61, "isotope": "43Ca", "quadrupole_coupling_size_MHz": 0.734, "highest_NQR_line_MHz": 0.151}, "Ca2": {"Vzz_1e21_V_per_m2": -0.16, "asymmetry": 0.97, "isotope": "43Ca", "quadrupole_coupling_size_MHz": 0.158, "highest_NQR_line_MHz": 0.03}, "Ga": {"Vzz_1e21_V_per_m2": -1.28, "asymmetry": 0.33, "Vzz_axis": "at 83° to its shortest bond (to Si)", "isotope": "69Ga", "quadrupole_coupling_size_MHz": 5.31, "highest_NQR_line_MHz": 2.7}, "Si1": {"Vzz_1e21_V_per_m2": -3.04, "asymmetry": 0.84}, "Si2": {"Vzz_1e21_V_per_m2": 0.83, "asymmetry": 0.96}}}, "structure": {"cell": {"a": 4.188, "b": 11.184, "c": 15.083}, "sites": [["Ca", "4c", 0, 0.045, 0.25], ["Ca", "8f", 0, 0.345, 0.1008], ["Ga", "8f", 0, 0.37, 0.6205], ["Si", "4c", 0, 0.766, 0.25], ["Si", "8f", 0, 0.0813, 0.0471]], "relaxed_in": "r²SCAN", "starting_structure": "a calculated one from the Alexandria database"}, "ground_state": {"method": "r²SCAN", "program": "dft", "energy_above_hull_meV_per_atom": 81, "magnetic_order": "none"}, "notes_on_the_results": {"notes": ["At Ga, a coarser mesh of k-points changes the gradient by 6%.", "By Löwdin's projections, Ga's p orbital along the axis of Vzz holds 0.97 electrons, and the two across it 0.77 each on average. These counts move charge from anions to cations, so they compare only between sites with like neighbours, and to about 0.03 electron. In our tests an imbalance of under 0.2 electron followed the gradient poorly.", "At Ca1, Ca2, Si1 and Si2, a coarser mesh of k-points may change the gradient by up to a quarter, or by 0.04 × 10²¹ V/m² where it is small.", "Where the asymmetry is near 1, Vzz's sign and axis say little."]}, "run_times": {"this_property": ["r²SCAN single point with electric field gradients, 2 runs (16 atoms): 16 s (288 k-points) and 17 s (576 k-points) on 16 vCPUs (Intel Xeon).", "r²SCAN single point (16 atoms, 288 k-points): 8 s on 16 vCPUs (AMD EPYC).", "Together these used 11 vCPU-minutes."]}}